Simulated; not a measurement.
{"material": "amorphous SiO₂/largely crystalline HfO₂ with an oxide layer of 50% Ac and 50% Ce, at 3.6×10¹⁴ cations/cm²", "family": "thinner and thicker dipole layers between amorphous silica and largely crystalline hafnia", "design": {"dopant": "Ce", "codopant": "Ac", "share": 50, "cations": 4}, "added_cations_1e14_per_cm2": {"Ac": 1.81, "Ce": 1.81}, "method": "Learned potentials made this structure. NEP89 quenched the two films, and PET-MAD relaxed them, and then, with every mass set to 25 u, melted the middle of the stack at 5000 K, held it at 3200 K for 4.5 ps, cooled it to 1400 K in 9 ps and then to 100 K, and relaxed it. r²SCAN at 500 eV (PAW, Γ point, dipole correction) then relaxed it for up to 12 steps, towards 0.12 eV/Å. Atoms tagged 0 stayed where the potentials put them, and those tagged 2 moved as one body. The undoped stacks' and crystalline oxides' values were calculated beforehand in the DFT code, with the same PAW files. A threshold shift is the vacuum step of a blank, which is the same stack with a layer of HfO₂, less this stack's. The blank's layer has as many cations as this one. What HSE06 adds to the blank is taken from a blank with eight. No cell was tested for whether bonds still join the silica to the hafnia.", "check_against_measurements": "At this dose the method failed its check. With La, Al and Y, mean shifts from the blank were 0.165 V off, where predicting no shift gives 0.166, though the three came out in the measured order. From the stack with no layer, which wasn't the check's zero, they were 0.05 V off. The measured values were interpolated or scaled from other doses, and the other elements and quantities are unchecked at this one. No measured shift was compared for Ac. No measured shift was compared for Ce.", "limits": "There is no silicon channel, gate metal or fixed charge, and the layer was put at the interface by hand. The potentials have no explicit long-range electrostatics. PET-MAD's energies favour large dipoles more than r²SCAN's do, so it probably exaggerates differences between layers. The slab's free faces can set its gap. The melt's height is fixed by an assumed volume for each oxide, which the added thickness mostly repeats.", "note": "This is one small glass. Its step scatters from glass to glass by 0.6 to 1.2 V, depending on the layer, so only the mean of many is a prediction. A state's shares are as the DFT code divides it among the atoms, and another division would give other shares.", "zero_of_the_shifts": "The blank only adds HfO₂ to HfO₂, which should shift nothing, yet its vacuum step lies 0.21 ± 0.05 V from that of the stack with no layer, for an unknown cause. So the zero of these shifts is unsure by about that much, and those from the blank were mostly more negative than the measured ones.", "threshold_shift_of_all_cells_V": {"mean": -0.385, "standard_error": 0.079, "cells": 124, "mean_from_the_stack_with_no_layer": -0.179}, "r2SCAN": {"vacuum_step_hafnia_less_silica_eV": -0.566, "slab_gap_eV": 1.212, "highest_filled_state_shares": {"Si": 0.0, "O": 0.96, "Hf": 0.04, "Ce": 0.0, "Ac": 0.0}, "lowest_empty_state_shares": {"Si": 0.0, "O": 0.05, "Hf": 0.0, "Ce": 0.95, "Ac": 0.0}, "threshold_shift_V": -1.373, "largest_force_left_eV_per_angstrom": 0.08, "dopants": {"Ac": {"effective_coordination_number": 5.09, "oxygen_bond_angstrom": 2.58, "share_of_its_oxygens_on_Si": 0.92, "share_of_its_oxygens_on_Hf": 0.38}, "Ce": {"effective_coordination_number": 5.7, "oxygen_bond_angstrom": 2.286, "share_of_its_oxygens_on_Si": 0.57, "share_of_its_oxygens_on_Hf": 0.64}}, "Si_O_Si_bridges": 38, "oxygens_on_one_Si": 20, "O_O_bonds": 0}, "structure_from_the_learned_potentials": {"cell_angstrom": [10.5, 10.5, 28.0], "elements": "Si O O Si O O O O O O O O O O Si O O O O Si O Si O Si O O O Si O O Si O Si Si O O O O O Si O O Si Si Si Si Si O O O O O O Si Si O O O Si Si Si Si O O O O O O Si Si O O O O O Hf O O Hf Hf O O O Hf Hf O Hf O Hf O O Hf O O O O O O O O O O Hf Hf O Hf O Hf Hf Hf O O Hf O O O O O O O O Hf O O O O O O Hf O O Hf O Hf Hf O Hf O Hf Hf Hf O O O Ce Ac Ac O O O O O O Ce O", "tags": "01100000110010110111111101010010011001101110101111100110110000110000011012222112121222122211122222122121112111112111221112112121122211112221212211111111111", "positions_angstrom": [[5.218, 5.362, 7.887], [3.7, 6.528, 11.121], [8.137, 4.18, 9.527], [4.324, 3.213, 5.998], [1.137, 1.319, 5.814], [6.629, 0.207, 6.016], [0.399, 10.289, 7.968], [4.559, 6.758, 7.328], [1.552, 1.89, 10.104], [8.795, 1.777, 15.2], [2.836, 3.386, 5.356], [2.194, 7.564, 6.544], [2.737, 4.254, 9.943], [7.838, 1.337, 8.134], [1.594, 3.272, 9.277], [9.435, 6.44, 9.84], [4.456, 1.588, 6.127], [8.755, 9.249, 9.082], [5.292, 10.171, 13.435], [5.327, 4.234, 12.933], [5.586, 5.342, 9.447], [4.619, 9.549, 9.315], [4.063, 10.0, 10.72], [6.718, 4.492, 10.305], [0.028, 6.51, 5.395], [5.925, 4.052, 16.632], [10.154, 7.907, 7.549], [2.923, 5.15, 11.293], [5.563, 3.87, 5.122], [4.366, 4.037, 7.42], [10.183, 1.716, 16.038], [4.326, 9.26, 6.175], [7.028, 4.199, 5.824], [9.451, 5.0, 9.039], [3.079, 1.502, 12.883], [3.38, 8.829, 8.54], [7.637, 2.713, 6.032], [6.01, 8.658, 9.58], [3.793, 0.542, 15.225], [1.472, 2.885, 6.092], [0.235, 4.915, 14.054], [7.314, 5.883, 11.197], [8.62, 8.276, 15.755], [0.607, 7.782, 6.226], [0.592, 6.144, 13.074], [0.201, 0.11, 6.347], [7.507, 9.25, 10.053], [6.223, 3.786, 11.697], [0.748, 8.86, 10.099], [0.5, 3.127, 15.948], [7.907, 8.314, 11.324], [1.792, 2.91, 7.684], [9.182, 0.542, 6.035], [8.635, 6.795, 11.225], [6.768, 1.465, 9.294], [9.522, 5.233, 7.445], [6.073, 2.812, 9.541], [0.415, 10.394, 12.689], [10.381, 8.952, 8.781], [7.81, 1.194, 6.532], [5.103, 0.162, 6.568], [3.623, 8.076, 7.114], [0.213, 4.099, 9.442], [7.05, 0.312, 10.383], [5.194, 0.178, 8.176], [0.514, 9.245, 5.511], [6.644, 5.122, 7.119], [0.252, 3.848, 5.619], [9.777, 5.136, 5.858], [3.749, 0.244, 13.616], [1.452, 5.477, 11.888], [8.309, 4.967, 5.136], [7.584, 1.5, 18.783], [5.384, 8.467, 21.053], [5.386, 5.748, 20.869], [1.888, 7.003, 22.451], [1.887, 5.749, 20.869], [5.792, 6.372, 17.878], [8.87, 10.325, 18.628], [5.382, 1.747, 22.442], [1.144, 5.666, 16.66], [3.633, 0.454, 22.807], [2.802, 9.448, 13.237], [7.134, 9.585, 21.339], [0.135, 4.34, 21.357], [1.882, 3.222, 21.06], [5.544, 9.808, 15.484], [7.131, 2.895, 22.876], [8.881, 1.747, 22.445], [8.884, 3.226, 21.064], [1.694, 8.726, 16.343], [1.775, 8.764, 18.366], [3.71, 4.267, 12.502], [7.134, 8.149, 22.873], [1.878, 0.499, 20.856], [8.888, 5.754, 20.875], [8.881, 0.5, 20.856], [1.886, 8.469, 21.053], [0.186, 9.771, 19.181], [0.132, 2.894, 22.878], [5.383, 0.496, 20.855], [5.63, 5.767, 13.434], [3.634, 4.337, 21.349], [5.775, 0.745, 18.437], [0.759, 7.221, 18.888], [2.718, 6.934, 15.778], [3.636, 8.151, 22.872], [1.663, 5.532, 18.666], [8.913, 3.129, 18.768], [9.794, 4.957, 15.799], [6.973, 9.458, 19.221], [3.489, 4.672, 19.165], [5.385, 7.001, 22.452], [3.223, 7.169, 17.887], [0.127, 4.22, 19.147], [8.598, 3.775, 16.981], [7.131, 0.453, 22.812], [3.638, 5.706, 22.824], [7.218, 4.158, 19.273], [9.636, 8.695, 14.606], [3.575, 9.343, 19.261], [3.635, 9.586, 21.335], [7.845, 4.628, 14.79], [3.698, 5.233, 15.485], [7.135, 5.706, 22.829], [8.765, 9.264, 17.019], [8.885, 8.472, 21.061], [1.458, 7.219, 14.003], [7.134, 2.866, 15.48], [5.385, 3.222, 21.058], [0.142, 5.707, 22.832], [1.881, 1.747, 22.444], [5.508, 3.143, 14.132], [5.363, 4.293, 18.523], [5.103, 8.005, 18.782], [8.762, 6.703, 16.158], [0.136, 9.588, 21.337], [0.13, 0.453, 22.812], [8.887, 7.004, 22.457], [0.919, 9.446, 14.399], [7.134, 4.34, 21.354], [4.462, 7.898, 15.159], [3.632, 2.895, 22.873], [0.139, 8.15, 22.871], [1.748, 0.075, 11.196], [2.793, 3.093, 14.813], [5.06, 7.887, 12.286], [9.834, 1.463, 17.668], [9.699, 6.733, 12.442], [4.779, 2.37, 18.374], [7.063, 8.407, 15.208], [6.315, 0.995, 16.373], [5.213, 9.416, 17.418], [6.157, 6.057, 15.594], [0.721, 0.627, 15.459]]}, "structure_after_r2SCAN": {"cell_angstrom": [10.5, 10.5, 28.0], "elements": "Si O O Si O O O O O O O O O O Si O O O O Si O Si O Si O O O Si O O Si O Si Si O O O O O Si O O Si Si Si Si Si O O O O O O Si Si O O O Si Si Si Si O O O O O O Si Si O O O O O Hf O O Hf Hf O O O Hf Hf O Hf O Hf O O Hf O O O O O O O O O O Hf Hf O Hf O Hf Hf Hf O O Hf O O O O O O O O Hf O O O O O O Hf O O Hf O Hf Hf O Hf O Hf Hf Hf O O O Ce Ac Ac O O O O O O Ce O", "tags": "01100000110010110111111101010010011001101110101111100110110000110000011012222112121222122211122222122121112111112111221112112121122211112221212211111111111", "positions_angstrom": [[5.218, 5.362, 7.887], [3.534, 6.364, 11.218], [8.037, 4.153, 9.519], [4.324, 3.213, 5.998], [1.137, 1.319, 5.814], [6.629, 0.207, 6.016], [0.399, 10.289, 7.968], [4.559, 6.758, 7.328], [1.45, 1.776, 10.079], [8.463, 1.495, 15.195], [2.836, 3.386, 5.356], [2.194, 7.564, 6.544], [2.604, 4.163, 9.96], [7.838, 1.337, 8.134], [1.496, 3.171, 9.278], [9.345, 6.365, 9.834], [4.456, 1.588, 6.127], [8.76, 9.251, 9.091], [5.06, 9.892, 13.483], [5.105, 4.013, 12.923], [5.522, 5.324, 9.455], [4.608, 9.54, 9.328], [4.036, 9.944, 10.736], [6.61, 4.408, 10.308], [0.028, 6.51, 5.395], [5.578, 3.757, 16.631], [10.154, 7.907, 7.549], [2.746, 4.992, 11.351], [5.563, 3.87, 5.122], [4.366, 4.037, 7.42], [9.835, 1.426, 16.057], [4.326, 9.26, 6.175], [7.028, 4.199, 5.824], [9.375, 4.931, 9.027], [2.885, 1.238, 12.905], [3.38, 8.829, 8.54], [7.637, 2.713, 6.032], [6.002, 8.64, 9.535], [3.489, 0.227, 15.244], [1.472, 2.885, 6.092], [-0.117, 4.684, 14.033], [7.186, 5.827, 11.232], [8.3, 8.009, 15.703], [0.607, 7.782, 6.226], [0.36, 5.915, 13.114], [0.201, 0.11, 6.347], [7.49, 9.226, 10.035], [6.075, 3.709, 11.691], [0.744, 8.777, 10.082], [0.145, 2.842, 15.956], [7.859, 8.256, 11.287], [1.792, 2.91, 7.684], [9.182, 0.542, 6.035], [8.53, 6.713, 11.204], [6.714, 1.417, 9.258], [9.522, 5.233, 7.445], [6.01, 2.762, 9.511], [0.234, 10.186, 12.682], [10.381, 8.952, 8.781], [7.81, 1.194, 6.532], [5.103, 0.162, 6.568], [3.623, 8.076, 7.114], [0.087, 3.963, 9.424], [7.032, 0.287, 10.363], [5.194, 0.178, 8.176], [0.514, 9.245, 5.511], [6.644, 5.122, 7.119], [0.252, 3.848, 5.619], [9.777, 5.136, 5.858], [3.52, -0.047, 13.637], [1.266, 5.261, 11.955], [8.309, 4.967, 5.136], [7.17, 1.202, 18.814], [4.938, 8.158, 21.055], [4.94, 5.439, 20.87], [1.442, 6.693, 22.452], [1.441, 5.44, 20.87], [5.38, 6.095, 17.873], [8.447, 10.026, 18.616], [4.936, 1.438, 22.444], [0.814, 5.348, 16.657], [3.186, 0.145, 22.808], [2.564, 9.187, 13.231], [6.687, 9.276, 21.341], [-0.311, 4.03, 21.358], [1.436, 2.913, 21.062], [5.242, 9.494, 15.535], [6.685, 2.585, 22.878], [8.435, 1.438, 22.446], [8.438, 2.916, 21.065], [1.36, 8.454, 16.366], [1.351, 8.46, 18.387], [3.502, 4.018, 12.492], [6.687, 7.84, 22.874], [1.432, 0.189, 20.857], [8.442, 5.444, 20.877], [8.435, 0.191, 20.858], [1.44, 8.16, 21.054], [-0.253, 9.455, 19.181], [-0.314, 2.584, 22.88], [4.936, 0.187, 20.856], [5.369, 5.541, 13.474], [3.188, 4.028, 21.351], [5.358, 0.467, 18.461], [0.329, 6.907, 18.856], [2.42, 6.658, 15.842], [3.19, 7.841, 22.873], [1.238, 5.216, 18.679], [8.48, 2.841, 18.774], [9.467, 4.664, 15.795], [6.554, 9.149, 19.228], [3.059, 4.351, 19.161], [4.939, 6.692, 22.453], [2.822, 6.872, 17.944], [-0.302, 3.918, 19.157], [8.234, 3.505, 16.99], [6.685, 0.143, 22.813], [3.192, 5.396, 22.825], [6.776, 3.85, 19.27], [9.353, 8.477, 14.604], [3.154, 9.051, 19.268], [3.189, 9.276, 21.337], [7.507, 4.342, 14.802], [3.41, 4.962, 15.528], [6.689, 5.396, 22.831], [8.346, 8.984, 16.989], [8.439, 8.162, 21.063], [1.195, 6.963, 14.078], [6.796, 2.57, 15.488], [4.939, 2.912, 21.059], [-0.304, 5.397, 22.834], [1.435, 1.438, 22.445], [5.263, 2.882, 14.083], [4.941, 4.021, 18.502], [4.685, 7.724, 18.802], [8.456, 6.44, 16.106], [-0.31, 9.278, 21.339], [-0.316, 0.143, 22.814], [8.441, 6.695, 22.459], [0.656, 9.196, 14.398], [6.688, 4.03, 21.356], [4.181, 7.597, 15.29], [3.186, 2.586, 22.874], [-0.307, 7.841, 22.873], [1.646, -0.03, 11.244], [2.478, 2.813, 14.851], [5.087, 7.68, 12.214], [9.43, 1.171, 17.67], [9.552, 6.616, 12.441], [4.376, 2.091, 18.35], [6.752, 8.106, 15.116], [5.98, 0.705, 16.404], [4.823, 9.143, 17.449], [5.845, 5.77, 15.619], [0.401, 0.357, 15.484]]}, "run_times": ["melt and quench of 2 cells with the learned potential PET-MAD, 64 runs (155 atoms): 1,849 to 4,348 s each on 4 vCPUs (AMD EPYC, Intel Xeon).", "r²SCAN relaxation, 128 runs (155 atoms): 403 to 8,822 s each on 16 vCPUs (AMD EPYC, Intel Xeon).", "HSE06 single point, 4 runs (155 atoms): 722 to 1,228 s each on 16 vCPUs (AMD EPYC, Intel Xeon)."]}